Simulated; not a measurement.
{"formula": "YNiRh2", "space_group": "R-3m", "property": "orbital make-up of the electronic states", "method": {"name": "r²SCAN, with Löwdin's projections of the states", "program": "our DFT code", "known_error": "In our tests on 61 crystals, our DFT code and VASP agreed within 0.05 eV on a centre and 1 point on a share nine times in ten, but another choice of orbitals often changes a share by 10 to 60% of itself, and typically moves a centre by 0.1 eV, or by 0.3 for an early metal's d and 0.7 for a metal's p."}, "notes": ["Our DFT code projects the states on free atoms' orbitals, made orthogonal by Löwdin's method, and our own script averages over energy, so counts and shares are approximate.", "A shell's centre is the mean energy of the middle 80% of its filled states, over all its element's atoms, and its marks are the means around their 10% and 90% points. Its count includes its share of the bonds, so a formally empty shell has one too.", "Energies are from the Fermi level, and states are counted down to −12 eV, or −17 for Y 4d. A shell may have gaps between its marks, so its centre is a mean and needn't be a level. Weight in a distant band can pull a mark far out, and the centre too.", "Densities of states are of both spins, and are converged to about 5%, except beside narrow peaks and in dips. Those at the Fermi level are averaged over about 0.1 eV, so beside a steep edge they take in its tail.", "The rest of the states lies in shells that aren't named, such as most elements' outer s, or in no orbital, as between the atoms. Most metals' empty p shells aren't projected on, so their neighbours' counts and shares take in part of that weight.", "The d shell of Y is wide enough to take in part of the neighbours' states, so its weight in the filled states and at the Fermi level can be too high."], "structure": {"cell": {"a": 5.231, "c": 24.488}, "sites": [["Y", "3a", 0, 0, 0], ["Y", "6c", 0, 0, 0.1403], ["Ni", "3b", 0, 0, 0.5], ["Ni", "6c", 0, 0, 0.3329], ["Rh", "18h", 0.1664, 0.8336, 0.2517]], "relaxed_in": "r²SCAN", "starting_structure": "a calculated one from the Alexandria database"}, "values": {"filled_shells": {"Y 4d": {"electrons_per_atom": 2.0, "centre_eV": -2.52, "lower_mark_eV": -4.5, "upper_mark_eV": -0.7}, "Ni 3d": {"electrons_per_atom": 8.8, "centre_eV": -1.75, "lower_mark_eV": -3.6, "upper_mark_eV": -0.6}, "Rh 4d": {"electrons_per_atom": 8.3, "centre_eV": -2.71, "lower_mark_eV": -4.6, "upper_mark_eV": -0.7}}, "states_at_the_fermi_level_per_eV_per_atom": 0.6, "mean_states_per_eV_per_atom_in_ranges_from_the_fermi_level": {"−1.5 to 0 eV": 1.56, "−0.3 to 0 eV": 0.87, "0 to 0.3 eV": 0.53, "0 to 1.5 eV": 0.63}, "shares_at_the_fermi_level_percent": {"Rh 4d": 55, "Ni 3d": 26, "Y 4d": 11, "the rest": 9}, "states_at_the_fermi_level_per_eV_per_atom_of_its_element": {"Y 4d": 0.25, "Ni 3d": 0.62, "Rh 4d": 0.65}}, "ground_state": {"method": "r²SCAN", "program": "our DFT code", "energy_above_hull_meV_per_atom": 21, "magnetic_order": "none"}, "notes_on_the_results": {"notes": ["Within 1.5 eV of the Fermi level the density of states, per eV and atom and averaged over about 0.1 eV, is highest (2.64) at −1.00 eV. It stays above half of that from −2.43 to −0.48 eV, which reaches beyond those 1.5 eV. Within 1.5 eV of the Fermi level it is lowest (0.36) at +1.10 eV."]}, "run_times": {"this_property": ["Our DFT code, r²SCAN single point with density of states (12 atoms, 8×8×8 k-mesh, 15×15×15 k-mesh for the density of states): 34 s on 16 vCPUs (AMD EPYC)."]}}